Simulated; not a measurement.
{"formula": "Rh3PdB2", "space_group": "Pm", "property": "optical response and colour of a metal", "method": {"name": "r²SCAN", "program": "dft", "known_error": "In our tests on 21 metals, its reflectance near 633 nm missed the measured one by 4 percentage points in the median, but by 19 to 28 in copper, TiN and AuAl₂, and in an earlier test by 38 in VN."}, "notes": ["The spectrum is that of independent particles, without local fields or spin–orbit coupling. The free electrons' damping isn't calculated, but taken as 0.1 eV. The transitions between bands are smeared by 0.1 eV, and their lifetimes, which would smooth peaks and dips, are left out.", "A reflectance is a flat surface's at normal incidence, and the colour is that of its mirror reflection in daylight. They and ε are means over polarisations. The film is free-standing and has that mean ε, and the sunlight is AM1.5G. The sphere is far smaller than the wavelength, and a value for a range is a mean over photon energy.", "The lowest plasmon is taken as the first energy at which ε₁ rises through zero with an ε₂ under 2, or under 5 if that zero is sharp. The strongest peak of energy loss can lie far higher. Over 8 eV ε₁ often grazes zero, so the plasmon can be many eV wide, and another zero could have counted. Its energy hasn't been tested against measurement."], "values": {"unscreened_plasma_energy_of_free_electrons_eV": 4.11, "least_unscreened_plasma_energy_over_polarisations_eV": 3.59, "polarisation_of_plasmon_and_onset": "in the direction in which the crystal conducts best", "lowest_plasmon_eV": 20.5, "interband_onset_eV": null, "reflectance_percent": {"450 nm": 47, "550 nm": 54, "633 nm": 58, "650 nm": 59}, "permittivity_at_633_nm": {"ε1": -4.0, "ε2": 18}, "interband_ε2": {"0.5 eV": 100, "0.75 eV": 46, "1 eV": 32, "1.25 eV": 27, "1.5 eV": 24, "2 eV": 17, "3 eV": 10, "5 eV": 9.9}, "plasmonic_quality_−ε1/ε2_at_633_nm": 0.22, "colour_CIELAB": {"L*": 78, "a*": 0, "b*": 7, "C*": 7}, "sunlight_absorbed_by_an_opaque_piece_percent": 40, "daylight_through_a_10_nm_film_percent": 27, "width_of_hyperbolic_range_eV": 0.0, "absorption_of_a_small_sphere_in_water_um2_per_um3": {"400 to 700 nm": 19, "700 to 1350 nm": 4.8}, "mean_interband_ε2_from_800_to_2500_nm": 40}, "structure": {"cell": {"a": 4.637, "b": 3.159, "c": 4.959, "beta": 91.78}, "sites": [["Rh", "1a", 0, 0, 0], ["Rh", "1a", 0.2466, 0, 0.5135], ["Rh", "1b", 0.498, 0.5, 0.0234], ["Pd", "1b", 0.7519, 0.5, 0.5207], ["B", "1a", 0.6001, 0, 0.7832], ["B", "1b", 0.1205, 0.5, 0.2567]], "relaxed_in": "r²SCAN", "starting_structure": "a calculated one from the Open Quantum Materials Database"}, "ground_state": {"method": "r²SCAN", "program": "dft", "energy_above_hull_meV_per_atom": 32, "magnetic_order": "none"}, "notes_on_the_results": {"notes": ["The free electrons' plasma energy is 4.11 eV (5.0 nearly perpendicular to the bc plane, 3.6 along b and 3.6 at 6° from c). The plasmon is given for light polarised in the direction in which the crystal conducts best. That polarisation's ε₁ first rises through zero at 3.21 eV, but with an ε₂ of 7.9 that is too damped to count as a plasmon. The lowest zero that is sharp, or has little loss, is the plasmon at 20.50 eV.", "For light polarised in the direction in which the crystal conducts best, the ε₂ of the transitions between bands is already over 1 at 0.3 eV, the lowest energy that is looked at, so no onset is given. A clear window, in which it stays under 1 just above the plasmon, is looked for only where the plasmon lies under 5 eV.", "At 633 nm, depending on the polarisation, the reflectance runs from 55 to 61%, a contrast of 6 points.", "The absorption of a small sphere of it in water has no strong, clear peak between 0.5 and 5 eV, but rises to 46 μm² per μm³ by 5 eV. The sphere's plasmon needs ε₁ near −3.5 and a small ε₂.", "From 1.08 eV to 2.30 eV, ε₁ is negative for one polarisation and positive for another, and that is the widest of several such stretches. But to count as hyperbolic it has to be larger in size than ε₂ in both, and no such range is 0.05 eV wide. Within that stretch it comes nearest at 1.40 eV, where ε is −20 + 21i nearly perpendicular to the bc plane and 4.7 + 26i along b."]}, "run_times": {"this_property": ["r²SCAN single point with independent-particle optics (6 atoms, 810 k-points, 405-point k-mesh for the optics, 83 bands, k·p interpolation between the k-points): 96 s on 4 vCPUs (AMD EPYC)."]}}